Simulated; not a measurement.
{"formula": "BaAlAs2", "space_group": "Immm", "property": "relaxed structure and formation energy", "method": {"name": "r²SCAN+rVV10", "program": "dft"}, "notes": ["A learned potential took the relaxation's first steps, and DFT finished it. No distortion of lower symmetry was looked for, except any that an order of spins or orbitals brings, so the crystal may be unstable against one.", "The hull is built from a list of measured and predicted phases of these elements, in the same method. Most of those were relaxed by a learned potential and then loosely by DFT, which in a few left the potential's cell as it was.", "The states at the Fermi level are averaged over about 0.1 eV.", "A label such as As1 counts that element's sites, in the structure's order.", "The formation energy is relative to bcc Ba, fcc Al and grey As.", "Our list of phases has no other structure of this formula, so none was compared."], "structure": {"cell": {"a": 4.085, "b": 6.509, "c": 16.016}, "sites": [["Ba", "4i", 0, 0, 0.3519], ["Al", "4i", 0, 0, 0.1055], ["As", "4g", 0, 0.2884, 0], ["As", "4j", 0.5, 0, 0.1917]], "relaxed_in": "r²SCAN+rVV10", "before_relaxation": {"source": "a calculated one from the Alexandria database", "space_group": "Immm", "cell": {"a": 4.154, "b": 6.527, "c": 16.25}, "sites": [["Ba", "4i", 0, 0, 0.3527], ["Al", "4i", 0, 0, 0.1074], ["As", "4g", 0, 0.2871, 0], ["As", "4j", 0.5, 0, 0.1928]]}}, "values": {"formation_energy_eV_per_atom": -0.915, "energy_above_hull_meV_per_atom": 98, "cohesive_energy_eV_per_atom": 3.94, "band_gap_eV": 0.0, "states_at_fermi_level_per_eV_per_atom": 0.25, "unenhanced_sommerfeld_coefficient_mJ_per_K2_per_mol_of_atoms": 0.59, "density_g_per_cm3": 4.9, "volume_Å3_per_atom": 26.62, "magnetic_order": "none", "dimensions_of_bonding": 3, "is_polar": false, "nearest_neighbours_Å": {"Al–As": 2.46, "Ba–As": 3.28}, "neighbours": {"Ba": "8 As (2 at 3.28, 2 at 3.33 and 4 at 3.42 Å)", "Al": "4 As (2 at 2.46 and 2 at 2.53 Å) [AlAs₄ tetrahedron, angles 96 to 112°]", "As1": "2 Al at 2.53 Å, 1 As at 2.75 Å and 4 Ba at 3.42 Å", "As2": "2 Al at 2.46 Å (112° apart) and 4 Ba (2 at 3.28 and 2 at 3.33 Å)"}, "shortest_distances_of_other_pairs_Å": {"Al–Al": 3.38, "Ba–Al": 3.9}, "lowest_mixture_of_other_formulas": [{"formula": "Ba3Al3As5", "space_group": "R-3c", "share_of_atoms": 0.786, "formation_energy_eV_per_atom": -1.09, "structure_is_from": "the Materials Project"}, {"formula": "BaAs3", "space_group": "C2/m", "share_of_atoms": 0.143, "formation_energy_eV_per_atom": -0.795, "structure_is_from": "the Materials Project"}, {"formula": "AlAs", "space_group": "F-43m", "share_of_atoms": 0.071, "formation_energy_eV_per_atom": -0.608, "structure_is_from": "the Materials Project"}], "energy_above_that_mixture_meV_per_atom": 98}, "notes_on_the_results": {"notes": ["Through its 8 As, Ba shares faces with 3 Ba, edges with 6 Ba and 5 Al, and corners with 2 Ba and 6 Al. Through its 4 As, Al shares edges with 5 Ba and 1 Al, and corners with 6 Ba and 2 Al (Al–As–Al 112°).", "No lower state came from starting with parallel or opposed spins.", "Its electrons could fill whole bands, but these overlap the next by at least 1.29 eV."], "on_the_method": {"known_error": "On compounds with a large volume per atom in our tests, it missed measured formation enthalpies by 0.06 eV per atom and volumes by 1.7% on average. Its competing phases and elements may have used any of our builds. Put on one zero, their energies agreed within 0.13 meV per atom in nine of ten, but about one magnetic run in fifty ended in another state."}}, "run_times": {"relaxation_and_ground_state": ["The learned potential PET-MAD, first guess at the structure, which DFT may not use (8 atoms): 15 s on 4 vCPUs (AMD EPYC).", "r²SCAN+rVV10 single point, 5 runs (8 atoms): from 9 s (48 k-points, spin-polarised) to 17 s (405 k-points) on 4 vCPUs (AMD EPYC), summing to 57 s.", "r²SCAN+rVV10 single point, 7 runs (spin-polarised, light settings): from 7 s (8 atoms, 200 k-points) to 16 s (16 atoms, 120 k-points) on 16 vCPUs (AMD EPYC), summing to 75 s.", "r²SCAN+rVV10 relaxation, 2 runs (8 atoms): 13 s (200 k-points, 7 steps) and 14 s (405 k-points, 5 steps) on 16 vCPUs (AMD EPYC).", "r²SCAN+rVV10 single point with band energies (8 atoms, 240 k-points, bands at 176 k-points): 10 s on 16 vCPUs (AMD EPYC).", "Together these used 35 vCPU-minutes."]}}